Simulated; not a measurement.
{"formula": "Rb2ZnH4", "space_group": "Pnma", "property": "point defect", "of": {"defect": "interstitial Zn"}, "method": {"name": "r²SCAN supercell at one k-point, searched from several starting structures in PBEsol, corrected for its size, and set against HSE06's band edges", "program": "VASP 6.6.1, with our DFT code for the band edges and the permittivity, and pydefect 0.10.1 for the correction"}, "notes": ["Charges from +2 to −2 were calculated, in a supercell of 56 atoms whose images lie 10.1 Å apart. There, at one mean-value k-point, away from Γ, VASP relaxed eleven defect structures with PBEsol, and then, with r²SCAN, the best at each charge that the defect held. A relaxation stops, often at its first step in the second functional, once it is predicted to gain under 4 meV more in the first or 8 meV in the second, and that gain is counted. One that runs out of steps may have up to 50 meV left. The size correction (after Kumagai and Oba) uses a static permittivity of 6.5 to 7.2 by axis.", "The remaining notes are on the crystal's structure and ground state.", "The gap in r²SCAN is typically 20 to 30% too narrow, by our tests."], "caution": "Some of these results are doubtful; see the notes after them.", "values": {"host_band_gap_eV": 5.19, "stable_charges": [2, 1, 0, -1], "transition_levels": [{"charges": "+2/+1", "above_valence_band_eV": 2.37, "below_conduction_band_eV": 2.83}, {"charges": "+1/0", "above_valence_band_eV": 2.38, "below_conduction_band_eV": 2.81}, {"charges": "0/-1", "above_valence_band_eV": 4.67, "below_conduction_band_eV": 0.52}], "formation_energy_with_fermi_level_at_valence_band_top_eV": {"+2": -2.02, "+1": 0.34, "0": 2.72, "-1": 7.38, "-2": 13.13}, "formation_energy_with_fermi_level_in_mid_gap_eV": 2.72, "growth_for_these_energies": {"chemical_potentials_from_elements_at_0_K_eV": {"Zn": -0.09}, "in_equilibrium_with": ["elemental Rb", "solid RbZn₁₃ from the Materials Project"]}, "unpaired_electrons": {"+2": 0, "+1": 1, "0": 0, "-1": 1}, "capture_of_a_carrier": {"charge_before": 1, "captures": "electron", "zero_phonon_line_eV": 2.81, "relaxation_energy_eV": 1.72, "mean_phonon_energy_meV": 47, "huang_rhys_factor": null, "classical_barrier_to_nonradiative_capture_eV": 0.17, "emission_peak_if_radiative_eV": 1.09, "emission_width_at_300_K_eV": 0.79}}, "structure": {"cell": {"a": 8.142, "b": 5.997, "c": 10.55}, "sites": [["Rb", "4c", 0.0172, 0.25, 0.185], ["Rb", "4c", 0.3407, 0.25, 0.9045], ["Zn", "4c", 0.2578, 0.25, 0.5825], ["H", "4c", 0.1949, 0.25, 0.4337], ["H", "4c", 0.459, 0.25, 0.5937], ["H", "8d", 0.1835, 0.0261, 0.652]], "relaxed_in": "r²SCAN", "starting_structure": "a calculated one from the Materials Project"}, "ground_state": {"method": "r²SCAN", "program": "our DFT code", "energy_above_hull_meV_per_atom": 0, "magnetic_order": "none"}, "notes_on_the_results": {"notes": ["Aligned by the mean electrostatic potential, HSE06's valence-band top lies 0.47 eV below r²SCAN's, and its conduction-band bottom 0.14 eV above r²SCAN's, whose gap is 4.58 eV with the supercell's settings. Unless it is said below, a deep level stays put while those edges move, so its depth changes by that edge's shift.", "At a charge of +2, it has 4 H at 1.74 to 1.80 Å, and 2 Rb atoms have moved 0.8 Å away from it. At a charge of +1, with one unpaired electron and 42% of the atoms' spin on one Zn, it has 4 H at 1.78 to 1.99 Å, and 2 H atoms have moved 1.0 to 1.3 Å off their sites. At a charge of 0, it has 2 H at 2.00 to 2.09 Å, and one H atom has moved 1.7 Å away from it. At a charge of −1, with one unpaired electron and 67% of the atoms' spin on one Zn and three Rb, it has 2 H at 1.98 to 2.09 Å, and one H atom has moved 1.8 Å away from it.", "At a charge of −2 it or the atoms near it can rearrange, but the best such structure that was found misses being stable by 0.56 eV where it comes nearest: it has 2 H at 1.87 to 2.16 Å, and 3 H atoms have moved 1.4 to 1.8 Å away from it.", "By these energies the crystal can't form from H₂ at 1000 K and 1 bar (−0.71 eV for H), so the growth that needs the least of that gas is taken, whether or not it is the best. From its element at 0 K, whatever else that would form, it costs 0.09 eV less.", "At a charge of +1 the defect can capture an electron from the conduction-band bottom, which frees 2.81 eV. The atoms then move, by 14.3 amu^½ Å in mass-weighted distance, and give 1.72 eV to phonons, so the emission peaks at 1.09 eV. Of that relaxation, 0.37 eV is the correction for the cell's size, mostly for the ions' polarisation beyond it. The motion and its forces are only those within the cell. By the forces that set off that motion, the phonons' mean energy is 47 meV, and so the Huang–Rhys factor is 37. That makes the band 0.67 eV wide at half its height in the cold, and 0.79 eV at 300 K. The two states' parabolas cross 0.17 eV up, which is the classical barrier to capture without light. Any error in HSE06's gap passes into these energies. Stiff modes rule the phonons' mean energy, and far softer ones the atoms' motion, so that Huang–Rhys factor can't be trusted. In our tests in GaN, this method's emission peaks were 0.15 to 0.9 eV too low.", "At a charge of −2 at least one starting structure didn't settle, or rearranged the whole cell, and is left out.", "With the Fermi level less than 1.01 eV above the valence-band top its energy is below zero, so it would form until it had pushed the Fermi level back.", "The charge +1 is stable by only 0.01 eV, which is within this method's error, so it may not be stable at all. Each charge's spin was chosen at a k-point that splits degenerate levels, and in PBEsol unless another came close there, so a higher one may be the true one. Only its likeliest places were calculated, so a lower one may have been missed. Only the nearest neighbours are listed, so longer bonds may be left out. HSE06 often makes so wide a gap too narrow, by a few tenths of an eV or, in the widest, by over 2 eV, so levels may lie further from one edge or both than is given, and one just inside the true gap may be missed. The edges' error also passes into the formation energies of charged states, and of those with a shallow or localised carrier."], "on_the_method": {"known_error": "This sort of defect wasn't checked systematically, but donors' levels deeper than 0.1 eV were 0.4 eV from measured ones on average, and anion vacancies' 0.6 eV; formation energies were 0.5 eV off for Schottky and Frenkel pairs, nearly all in halides, and a like calculation of neutral oxygen vacancies was 0.8 eV off."}}, "run_times": {"this_property": ["Our DFT code, r²SCAN single point (28 atoms, 24 k-points): 13 s on 4 vCPUs (AMD EPYC).", "Our DFT code, HSE06 single point with band energies (28 atoms, 18 k-points, bands at 4 k-points): 2.6 min on 16 vCPUs (AMD EPYC).", "Our DFT code, r²SCAN single point with band energies (28 atoms, 54 k-points, bands at 4 k-points): 7 s on 16 vCPUs (AMD EPYC).", "Our DFT code, r²SCAN DFPT Γ-point phonons, permittivity and Born charges with their ground state (28 atoms, 24 k-points, further k-points of its own for the field's response): 58 s on 16 vCPUs (AMD EPYC).", "pydefect, finite-size charge corrections, 14 runs: 2 s each on 4 vCPUs (Intel Xeon), summing to 28 s.", "Its runs, timed or not, include those on the perfect crystal, and any on an element, but not those behind its hull of competing phases."]}}